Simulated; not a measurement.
{"subject": "Segregation of Cu in place of Al to the coincidence interface of RuAl(110) with Ti(0001)", "series": ["Guests in place of Al at the coincidence interface of RuAl(110) with Ti(0001), in which the guest changes", "Cu in place of Al at the interfaces of RuAl (CsCl type), in which the other material or the faces that meet changes"], "method": "Plane-wave PAW r²SCAN, at a cutoff of 450 eV, with no spin–orbit coupling, zero-point energy or entropy. The periodic cell has 192 sites and one guest for every 1.26 nm² of the interface, 9.9 Å from its images. Its size is fixed, and its second interface, whose atoms are held, is 12.8 Å away across the RuAl. The learned potential PET-MAD proposed forms at the interface from 80 starts. r²SCAN relaxed 12 of those forms, mostly the likeliest to be lowest. The perfect crystal, in a cell of 128 sites, was searched likewise. Throughout, the perfect crystal included, the guest replaces one Al atom. It may prefer another sort of site, which isn't compared here. A guest beside a vacancy wasn't tried, and a large one may lie lower there. Nor was it tried on the sites of the Ti or inside that, where it may lie lower. Relaxations ran to 0.015 eV/Å, looser than the program's default, on 3 k-points with a Gaussian smearing of 0.25 eV. Each energy is a single point on 20 k-points, at a smearing of 0.15 eV, with a search for lower electronic states, extrapolated to no smearing. In those the program solves a few k-points and interpolates to the rest, which isn't its default, and the search's trials take a coarser mesh. The other cells' meshes are about as dense. The other methods are such single points on r²SCAN's lowest structures, scaled to their own volume of RuAl: PBEsol (360 eV, lengths × 0.9975) and RPBE (360 eV, lengths × 1.0131). Neighbours are an element's atoms up to 1.25 times as far as its nearest. A Bader charge is left out where the program warned that the basins are ill-defined. A segregation energy is a form's energy less that of the guest's lowest form in the perfect crystal, so a negative one means that the interface binds it. Whether the guest would dissolve or precipitate isn't tested.", "known_errors": "In our tests on 6 cases at interfaces, twice the area moved the lowest segregation energy by 0.04 eV on average (8% of the mean size, and at most 0.11 eV), and the change in the work of separation by 0.07 eV on average (8% of the mean size, and at most 0.18 eV). Harder searches on other potentials found a form over 0.05 eV lower, in the bulk or at the interface, in none of 20 random cases, and on the faces in 4 of 20. None of those tests had a compound wire or SiO2. ", "lab_check": "Too few measurements could be compared to pass or fail our segregation energies at interfaces. Against the only one, a loosely measured enthalpy at Al's interface with Al₂O₃, r²SCAN bound the guest too weakly, by 57% of the measured size.", "clean_interface": {"method": "r²SCAN", "surface_cells_of_wire_and_partner": [10, 18], "angle_between_their_shortest_lattice_vectors_deg": 5.3, "wire_strain_percent": 0, "partner_principal_strains_percent": [-2.2, -4.2], "wire_thickness_A": 12.8, "partner_thickness_A": 9.5, "wire_atoms_in_a_full_layer": 20, "wire_atoms_added_at_the_interface": 0, "wires_outer_layers": [{"atoms": 20, "spacing_from_the_partners_first_layer_A": 2.24}], "pairs_across_the_interface": {"Al-Ti": {"shortest_A": 2.73, "within_3.37_A": {"pairs_per_nm2": 25.4, "mean_A": 2.95}}, "Ru-Ti": {"shortest_A": 2.46, "within_3.67_A": {"pairs_per_nm2": 31.8, "mean_A": 2.91}}}, "work_of_separation_J_m2": 4.82, "work_of_parting_one_layer_within_the_wire_J_m2": 4.22, "found_by": "learned potentials' searches over translations and the number of the wire's formula units, with the lowest forms relaxed in r²SCAN. The orientation and termination were chosen, and the interface was kept sharp."}, "doubts": ["Some of these results are doubtful; see the notes after them."], "in_the_perfect_crystal": [{"form": "in place of Al", "r²SCAN": {"site_without_the_guest": {"neighbours": "8 Ru at a mean 2.58 Å and 6 Al at a mean 2.98 Å", "Voronoi_volume_A3": 13.3}, "guest_to_neighbours_A": {"Ru": [2.56, 2.56, 2.56, 2.56, 2.56, 2.56, 2.56, 2.56], "Al": [2.99, 2.99, 2.99, 2.99, 2.99, 2.99]}, "guest_Voronoi_volume_A3": 13.0, "largest_move_of_the_host_A": 0.02, "guest_Bader_charge_e": 0.07, "guest_Hirshfeld_moment_muB": 0.0}, "PBEsol": {"guest_Hirshfeld_moment_muB": 0.0}, "RPBE": {"guest_Hirshfeld_moment_muB": 0.0}}], "at_the_interface": [{"form": "in place of Al, 1.2 Å from the plane", "such_places_per_nm2": 0.79, "r²SCAN": {"site_without_the_guest": {"neighbours": "6 Ru at a mean 2.58 Å, 4 Ti at a mean 3.04 Å and 4 Al at a mean 2.95 Å", "Voronoi_volume_A3": 14.2}, "guest_to_neighbours_A": {"Ru": [2.57, 2.6, 2.6, 2.6, 2.61, 2.63], "Ti": [2.64, 2.68, 3.06, 3.24], "Al": [2.94, 2.96, 3.06, 3.09]}, "guest_Voronoi_volume_A3": 13.9, "largest_move_of_the_host_A": 0.06, "guest_Hirshfeld_moment_muB": 0.0, "segregation_energy_eV": -0.6}, "PBEsol": {"guest_Hirshfeld_moment_muB": 0.0}, "RPBE": {"guest_Hirshfeld_moment_muB": 0.0}}, {"form": "in place of Al, 1.2 Å from the plane", "such_places_per_nm2": 0.79, "r²SCAN": {"site_without_the_guest": {"neighbours": "6 Ru at a mean 2.57 Å, 3 Ti at a mean 2.91 Å and 4 Al at a mean 2.94 Å", "Voronoi_volume_A3": 14.0}, "guest_to_neighbours_A": {"Ru": [2.55, 2.58, 2.59, 2.6, 2.61, 2.63], "Ti": [2.6, 2.73, 2.96], "Al": [2.94, 2.96, 3.01, 3.08]}, "guest_Voronoi_volume_A3": 13.8, "largest_move_of_the_host_A": 0.05, "guest_Hirshfeld_moment_muB": 0.0, "segregation_energy_eV": -0.59}}, {"form": "in place of Al, 1.2 Å from the plane", "such_places_per_nm2": 0.79, "r²SCAN": {"site_without_the_guest": {"neighbours": "6 Ru at a mean 2.58 Å, 4 Ti at a mean 3.04 Å and 4 Al at a mean 2.95 Å", "Voronoi_volume_A3": 14.2}, "guest_to_neighbours_A": {"Ru": [2.58, 2.6, 2.6, 2.6, 2.61, 2.63], "Ti": [2.64, 2.69, 3.05, 3.24], "Al": [2.94, 2.96, 3.06, 3.1]}, "guest_Voronoi_volume_A3": 13.9, "largest_move_of_the_host_A": 0.05, "guest_Hirshfeld_moment_muB": 0.0, "segregation_energy_eV": -0.58}}, {"form": "in place of Al, 1.2 Å from the plane", "such_places_per_nm2": 0.79, "r²SCAN": {"site_without_the_guest": {"neighbours": "6 Ru at a mean 2.57 Å, 3 Ti at a mean 2.92 Å and 4 Al at a mean 2.94 Å", "Voronoi_volume_A3": 14.0}, "guest_to_neighbours_A": {"Ru": [2.55, 2.58, 2.59, 2.6, 2.61, 2.63], "Ti": [2.6, 2.75, 2.94], "Al": [2.94, 2.96, 3.01, 3.08]}, "guest_Voronoi_volume_A3": 13.8, "largest_move_of_the_host_A": 0.06, "guest_Hirshfeld_moment_muB": 0.0, "segregation_energy_eV": -0.55}}, {"form": "in place of Al, 1.3 Å from the plane", "such_places_per_nm2": 0.79, "r²SCAN": {"site_without_the_guest": {"neighbours": "6 Ru at a mean 2.56 Å, 3 Ti at a mean 2.88 Å and 4 Al at a mean 2.93 Å", "Voronoi_volume_A3": 13.7}, "guest_to_neighbours_A": {"Ru": [2.54, 2.56, 2.57, 2.59, 2.61, 2.62], "Ti": [2.56, 2.79, 2.87], "Al": [2.95, 2.98, 2.98, 3.04]}, "guest_Voronoi_volume_A3": 13.6, "largest_move_of_the_host_A": 0.06, "guest_Hirshfeld_moment_muB": 0.0, "segregation_energy_eV": -0.54}}, {"form": "in place of Al, 1.2 Å from the plane", "such_places_per_nm2": 0.79, "r²SCAN": {"site_without_the_guest": {"neighbours": "6 Ru at a mean 2.57 Å, 3 Ti at a mean 2.98 Å and 4 Al at a mean 2.95 Å", "Voronoi_volume_A3": 14.3}, "guest_to_neighbours_A": {"Ru": [2.56, 2.57, 2.59, 2.6, 2.6, 2.64], "Ti": [2.61, 2.7, 3.14], "Al": [2.99, 3.0, 3.01, 3.02]}, "guest_Voronoi_volume_A3": 14.0, "largest_move_of_the_host_A": 0.08, "guest_Hirshfeld_moment_muB": 0.0, "segregation_energy_eV": -0.53}}, {"form": "in place of Al, 1.2 Å from the plane (the roomiest site)", "such_places_per_nm2": 0.79, "r²SCAN": {"site_without_the_guest": {"neighbours": "6 Ru at a mean 2.57 Å, 3 Ti at a mean 3.00 Å and 4 Al at a mean 2.95 Å", "Voronoi_volume_A3": 14.3}, "guest_to_neighbours_A": {"Ru": [2.56, 2.57, 2.59, 2.6, 2.61, 2.64], "Ti": [2.6, 2.71, 3.21], "Al": [2.99, 3.0, 3.01, 3.01]}, "guest_Voronoi_volume_A3": 14.1, "largest_move_of_the_host_A": 0.06, "guest_Hirshfeld_moment_muB": 0.0, "segregation_energy_eV": -0.5}}, {"form": "in place of Al, 3.3 Å from the plane (the tightest site)", "such_places_per_nm2": 0.79, "r²SCAN": {"site_without_the_guest": {"neighbours": "8 Ru at a mean 2.60 Å and 6 Al at a mean 2.96 Å", "Voronoi_volume_A3": 13.4}, "guest_to_neighbours_A": {"Ru": [2.56, 2.56, 2.56, 2.57, 2.57, 2.58, 2.64, 2.65], "Al": [2.84, 2.94, 2.97, 2.98, 3.02, 3.03]}, "guest_Voronoi_volume_A3": 13.3, "largest_move_of_the_host_A": 0.03, "guest_Bader_charge_e": 0.06, "guest_Hirshfeld_moment_muB": 0.0, "segregation_energy_eV": -0.09}}], "lowest_form": {"segregation_energy_eV": {"r²SCAN": -0.6, "PBEsol": -0.58, "RPBE": -0.59}, "agreement": "The methods agree on the sign. In r²SCAN, PBEsol and RPBE the interface binds the guest. They span 0.02 eV, or 3% of the largest."}, "cohesion": {"method": "The cell is parted between its two materials by 13 Å of vacuum, with a dipole correction, and relaxed. The change in the work of separation is the guest's energy on the faces less that in its lowest form at the interface (Rice and Wang's measure), so a positive one strengthens it and a negative one embrittles it. This is ideal brittle parting, with no plasticity, and it matters only as far as the guest gathers there. r²SCAN relaxed 7 of the potential's forms on the faces. The two materials stay joined at the cell's second interface.", "lab_check": "This sort missed its lab check, of the sign of a guest's effect on adhesion. With the guest in the lowest form that counted on either face, r²SCAN (in some cases r²SCAN+rVV10) had the right sign in 12 of 13 cases where it lowers a measured adhesion, and in 6 of 11 where it raises one (3 of 11 before we found values on oxides' faces unsound, and stopped counting them). With the guest kept on the wire's face those were 9 of 13 and 9 of 11. Most of the measurements are loose, and a bare face can be far more reactive than a real one.", "doubts": ["Some of these results are doubtful; see the notes after them."], "with_the_guest_on_the_face_of_the_wire": {"form": "in place of Al, in the outermost plane of the face of RuAl", "r²SCAN": {"site_without_the_guest": {"neighbours": "6 Ru at a mean 2.58 Å and 4 Al at a mean 2.97 Å"}, "guest_to_neighbours_A": {"Ru": [2.56, 2.56, 2.57, 2.57, 2.58, 2.58], "Al": [2.99, 2.99, 3.07, 3.07]}, "largest_move_of_the_host_A": 0.09, "guest_Bader_charge_e": -0.01, "guest_Hirshfeld_moment_muB": 0.11, "change_in_work_function_eV": -0.02, "segregation_energy_eV": -0.3}, "PBEsol": {"guest_Hirshfeld_moment_muB": 0.0}, "RPBE": {"guest_Hirshfeld_moment_muB": 0.0}, "change_in_work_of_separation_eV_per_guest": {"r²SCAN": 0.31, "PBEsol": 0.42, "RPBE": 0.33}, "at_this_coverage": {"r²SCAN": {"J_m2": 0.04, "percent_of_the_clean_work": 0.8}}, "agreement": "The methods agree on the sign. In r²SCAN, PBEsol and RPBE it raises the work of separation of the interface. They span 0.11 eV, or 26% of the largest."}, "with_the_guest_on_the_face_of_the_other_material": {"form": "1.8 Å beyond the outermost plane of the face of Ti, with one Al site left empty on the other face", "r²SCAN": {"site_without_the_guest": {"neighbours": "6 Ru at a mean 2.58 Å and 4 Al at a mean 2.97 Å"}, "guest_to_neighbours_A": {"Ti": [2.45, 2.46, 2.92, 2.92]}, "largest_move_of_the_host_A": 0.22, "guest_Hirshfeld_moment_muB": 0.14, "change_in_work_function_eV": 0.03, "segregation_energy_eV": 1.07}, "PBEsol": {"guest_Hirshfeld_moment_muB": 0.01}, "RPBE": {"guest_Hirshfeld_moment_muB": 0.07}, "change_in_work_of_separation_eV_per_guest": {"r²SCAN": 1.67, "PBEsol": 1.84, "RPBE": 1.39}, "at_this_coverage": {"r²SCAN": {"J_m2": 0.21, "percent_of_the_clean_work": 4.4}}, "agreement": "The methods agree on the sign. In r²SCAN, PBEsol and RPBE it raises the work of this parting, which isn't the easiest. They span 0.45 eV, or 24% of the largest."}, "notes_on_the_results": {"doubts": ["In r²SCAN, PBEsol and RPBE, on the faces, the cell without the guest is magnetic, and the guest can change its moments.", "The clean RuAl parts more easily within itself, so this isn't where the joint would break, and its own atoms may also gain by staying on the other face."]}}, "structure": {"about": "The lowest form at the interface, relaxed in r²SCAN, in Å, from the guest outwards. The interface is normal to z.", "cell": [[8.948, 4.218, 0.0], [-2.983, 12.655, 0.0], [-0.149, -0.954, 22.234]], "atoms": "Cu 0.00 0.00 0.00; Ru -1.43 2.14 -0.02; Ru 1.50 2.12 -0.04; Ru -1.51 -2.12 0.00; Ru 1.45 -2.16 0.06; Ru -1.44 0.01 -2.18; Ru 1.45 0.00 -2.20; Ti 1.42 -0.18 2.22; Ti -1.45 -0.01 2.25; Al 2.94 0.00 -0.22; Al -2.95 0.02 -0.17; Ti 0.10 2.31 2.00; Al 0.00 -2.12 -2.21; Al 0.02 2.13 -2.25; Ti -0.20 -2.49 2.07; Ti 2.98 2.12 1.95; Ti -2.76 2.45 2.03; Al 0.07 4.21 -0.26; Al -0.06 -4.23 -0.27; Al 2.97 -2.10 -2.20; Al -2.96 2.11 -2.22; Al -2.97 -2.09 -2.24; Ti -3.07 -2.26 1.96; Al 2.99 2.11 -2.25; Ti 2.61 -2.70 2.16; Al 0.00 0.01 -4.36; Ti -0.08 -0.92 4.53; Ti 4.30 -0.38 2.16; Ti 1.52 1.44 4.43; Ti -1.30 1.64 4.46; Ti -4.37 0.21 2.27; Ru -4.43 2.16 0.05; Ru 4.47 -2.10 0.11; Ru 4.47 2.11 -0.05; Ru -4.44 0.01 -2.23; Ru 4.46 0.00 -2.25; Ru 1.50 -4.22 -2.25; Ru -1.46 4.23 -2.27; Ru -1.51 -4.22 -2.27; Ru 1.49 -2.10 -4.32; Ru 1.53 4.23 -2.25; Ru -1.49 -2.10 -4.33; Ru -1.48 2.12 -4.33; Ru 1.51 2.11 -4.34; Al -2.92 4.21 -0.28; Al 2.97 -4.23 -0.23; Al -3.03 -4.20 -0.27; Al 3.04 4.23 -0.22; Al -2.96 0.01 -4.34; Al 2.97 0.00 -4.35; Ti 2.75 -1.13 4.52; Ti 1.70 4.66 2.18; Ti -1.11 4.88 2.11; Ti -2.93 -0.70 4.53; Ti 0.91 -5.09 2.14; Ti -1.86 -4.83 2.11; Ti -1.76 -3.24 4.40; Ti 1.07 -3.50 4.44; Ti 0.33 3.97 4.49; Al 0.01 -4.21 -4.37; Al 0.02 4.23 -4.38; Ti 4.36 1.23 4.40; Ti -4.10 1.86 4.51; Ru -1.48 6.30 0.07; Ru 1.52 6.32 0.10; Ru -1.50 -6.33 0.07; Ti 5.38 -2.98 2.22; Ru 4.48 -4.21 -2.24; Ru -4.46 4.22 -2.26; Ru 4.47 -2.11 -4.31; Ru -4.46 2.12 -4.32; Ti -5.56 2.72 2.22; Ru 4.48 2.12 -4.33; Ti -2.47 4.16 4.48; Ru -1.48 0.00 -6.46; Ru 1.50 0.00 -6.46; Ti 3.15 3.73 4.51; Al 0.01 -6.32 -2.21; Al 0.02 6.33 -2.20; Ti -3.85 5.11 2.13; Al 2.99 -4.21 -4.37; Al 0.00 -2.11 -6.43; Al -2.99 -4.21 -4.38; Al 0.02 2.12 -6.43; Al -2.97 4.23 -4.38; Al 3.00 4.23 -4.37; Ti 3.87 -3.76 4.50; Ti 1.34 -0.26 7.00; Ti -1.50 -0.03 7.02; Ti 0.11 2.32 6.89; Al -5.94 4.22 -0.23; Al -2.99 -6.33 -2.20; Al 3.01 6.34 -2.20; Ti -0.29 -2.55 6.90; Al 2.98 -2.11 -6.42; Al -2.96 2.12 -6.42; Ti -0.61 -5.87 4.45; Al -2.98 -2.11 -6.45; Al 3.00 2.11 -6.45; Ti 0.65 7.22 2.24; Ti 2.94 2.11 6.89; Ru -1.49 -6.32 -4.32; Ru -1.48 6.33 -4.32; Ru 1.51 6.34 -4.32; Ti -2.67 2.57 6.92; Ru -4.46 0.00 -6.46; Ru 4.48 0.00 -6.47; Ru -1.49 -4.22 -6.47; Ru 1.49 -4.22 -6.48; Ru 1.51 4.22 -6.48; Ru -1.48 4.23 -6.48; Ti 2.54 -2.77 6.94; Ti 2.18 -6.13 4.50; Ti -3.14 -2.33 6.87; Ti -3.40 -5.60 4.51; Ti 2.03 6.28 4.55; Ti 4.16 -0.47 6.96; Ti -4.33 0.20 7.02; Al 0.01 0.00 -8.55; Ti -1.00 4.96 6.92; Ti 1.81 4.69 6.98; Ti 0.84 -5.09 6.88; Ti -1.97 -4.89 6.91; Ru -1.46 2.12 -8.55; Ru -4.46 4.22 -6.48; Ru 1.47 -2.11 -8.55; Ru 4.48 -4.22 -6.48; Ru 1.51 2.13 -8.57; Ru -1.50 -2.11 -8.58; Al 0.01 -6.32 -6.42; Al 0.01 6.33 -6.43; Al -2.97 0.00 -8.56; Al 2.98 0.01 -8.56; Ti 5.34 -2.98 6.95; Ti -5.46 2.84 6.97; Ti 1.43 1.37 9.19; Ti 3.67 -5.34 6.92; Al -2.98 -6.33 -6.42; Ti -0.12 -0.94 9.45; Al 2.99 6.33 -6.43; Ti -1.43 1.56 9.27; Al -0.01 -4.22 -8.60; Al 0.02 4.23 -8.60; Ti -2.28 -8.25 4.53; Ru 4.46 -2.11 -8.53; Ru -4.45 2.12 -8.54; Ti -1.71 -3.24 9.15; Ti 2.76 -1.10 9.43; Ru 4.48 2.12 -8.59; Ti 1.17 -3.47 9.23; Ti -3.01 -0.77 9.44; Al 2.99 8.44 -4.38; Al -2.99 -4.22 -8.58; Ti 0.26 3.90 9.23; Al 3.00 4.23 -8.58; Al 2.97 -4.22 -8.60; Al -2.97 4.23 -8.60; Ti -0.81 -7.44 6.90; Ti 4.33 1.18 9.14; Ti -4.21 1.80 9.31; Ti -2.50 4.18 9.23; Ti 3.07 3.66 9.37; Ru -1.49 -6.32 -8.54; Ru 1.50 6.33 -8.55; Ru -1.48 6.33 -8.56; Ti 3.98 -3.68 9.31; Al 0.06 2.12 -10.58; Al -0.04 -2.11 -10.59; Ru -1.46 0.01 -10.76; Ru 1.49 0.00 -10.76; Ti -0.52 -5.74 9.22; Al -2.92 2.11 -10.54; Al 2.93 -2.09 -10.54; Ti 2.23 -6.02 9.19; Al 3.00 2.12 -10.63; Al -2.99 -2.11 -10.63; Ti -3.32 -5.50 9.38; Ti 1.97 6.29 9.28; Ru 4.44 -0.02 -10.79; Ru -4.43 0.03 -10.80; Ru -1.53 -4.26 -10.85; Ru 1.48 -4.21 -10.90; Ru 1.53 4.27 -10.87; Ru -1.47 4.22 -10.91; Al -0.02 -6.32 -10.57; Al 0.02 6.34 -10.58; Al 2.99 8.44 -8.59; Ru 4.47 -4.19 -10.88; Ru -4.46 4.23 -10.87; Ti -2.22 -8.14 9.31; Al -3.04 -6.31 -10.53; Al 3.05 6.34 -10.54"}, "notes_on_the_results": {"doubts": ["Some forms at the interface were set aside, since their host stayed below the clean cell's energy without the guest. So that cell isn't its own lowest form.", "A form at the interface that relaxed about 1.0 eV lower isn't counted, since in it the host took a lower form of its own, whose gain isn't in that figure."]}, "run_times": ["relaxations with the learned potential PET-MAD, which propose the guest's sites, 3 runs (128 to 192 atoms): 74 to 398 s each on 16 vCPUs (AMD EPYC).", "r²SCAN relaxation, 17 runs (128 to 192 atoms): 93 to 1,194 s each on 8 vCPUs (AMD EPYC, Intel Xeon).", "r²SCAN single point, with a search for lower electronic states, in the DFT code, 10 runs (128 to 192 atoms): 162 to 3,607 s each on 16 vCPUs (AMD EPYC, Intel Xeon, Intel Xeon 6975P-C).", "r²SCAN single point, with a search for lower electronic states, in the DFT code, 2 runs (128 to 192 atoms): 31 to 59 s each on one H200.", "PBEsol stresses of the perfect crystal, for its lattice, in the DFT code (2 atoms): 5 s on 16 vCPUs (AMD EPYC).", "PBEsol single point, with a search for lower electronic states, in the DFT code, 4 runs (128 to 192 atoms): 17 to 47 s each on one H200.", "RPBE stresses of the perfect crystal, for its lattice, in the DFT code (2 atoms): 5 s on 16 vCPUs (AMD EPYC).", "RPBE single point, with a search for lower electronic states, in the DFT code, 3 runs (128 to 192 atoms): 23 to 33 s each on one H200.", "RPBE single point, with a search for lower electronic states, in the DFT code, 4 runs (128 to 192 atoms): 21 to 62 s each on one H100.", "PBEsol single point, with a search for lower electronic states, in the DFT code, 3 runs (192 atoms): 27 to 54 s each on one H100.", "r²SCAN relaxation (192 atoms): 27 s on one H200.", "r²SCAN relaxation, 8 runs (192 atoms): 34 to 122 s each on one H100.", "r²SCAN single point, with a search for lower electronic states, in the DFT code, 2 runs (192 atoms): 73 to 77 s each on one H100."]}